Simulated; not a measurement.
{"formula": "BiMn(BO3)2", "space_group": "P-1", "property": "a calculation that gave no result", "of": {"calculation": "magnetocrystalline anisotropy", "settings": {"functional": "r2SCAN", "self-consistent": false}}, "method": {"name": "magnetocrystalline anisotropy, for the crystal as relaxed in r²SCAN+U (U = 1.7 eV on Mn)", "program": "dft"}, "notes": ["The remaining notes are on the crystal's structure and ground state.", "In our tests on oxides, the gap in r²SCAN with a U missed measured ones by 0.5 eV on average, and was about as often too wide as too narrow.", "r²SCAN+U can choose the wrong magnetic order, or give one to a crystal that really has none.", "With a U, an order of the d orbitals can distort a crystal far more than it really does."], "structure": {"cell": {"a": 4.756, "b": 4.885, "c": 5.881, "alpha": 90.99, "beta": 111.99, "gamma": 117.88}, "sites": [["Bi", "1a", 0, 0, 0], ["Mn", "1g", 0, 0.5, 0.5], ["B", "2i", 0.4861, 0.2521, 0.7189], ["O", "2i", 0.2179, 0.4881, 0.2813], ["O", "2i", 0.22, 0.2963, 0.7231], ["O", "2i", 0.4629, 0.9671, 0.7385]], "relaxed_in": "r²SCAN+U (U = 1.7 eV on Mn)", "starting_structure": "a calculated one from the Alexandria database"}, "ground_state": {"method": "r²SCAN+U", "program": "dft", "energy_above_hull_meV_per_atom": 23, "magnetic_order": "antiferromagnetic"}, "notes_on_the_results": {"notes": ["The anisotropy is not settled, since second variation comes out unstable, and self-consistent runs alone aren't made for an order of so low a symmetry. The finest k-mesh has 72 points, with a smearing of 0.05 eV. An unstable response may be the method's fault, or the calculated collinear order may be no minimum.", "The remaining notes are on the crystal's structure and ground state.", "The crystal's relaxation began in space group R-3 with 10 atoms in the primitive cell, and didn't keep that symmetry."]}, "run_times": {"this_calculation": ["r²SCAN single point with force-theorem magnetic anisotropy, stopped by an error, 3 runs (20 atoms, 48 k-points, spin-polarised): 37 to 70 s each on 16 vCPUs (AMD EPYC), summing to 2.5 min.", "r²SCAN single point, 2 runs (20 atoms, spin-polarised): 16 s (48 k-points) and 21 s (72 k-points) on 16 vCPUs (AMD EPYC).", "pymatgen, Ewald sums of magnetic dipoles: 2 s on 4 vCPUs (AMD EPYC).", "Together these used 49 vCPU-minutes."]}}